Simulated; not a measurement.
{"formula": "Tb2Se3", "space_group": "Pnma", "property": "dielectric response", "method": {"name": "r²SCAN perturbation theory, at 0 K", "program": "our DFT code", "known_error": "In our tests against measurements, in r²SCAN, electronic permittivities of main-group and closed-shell compounds were typically 4% too high (65 crystals), and static ones under 20 were 4% off (85, mostly measured at room temperature), but no tested crystal had 4f in the core without being an oxide."}, "notes": ["In our tests on crystals that have gaps under 1.5 eV and no Pb or Bi, the electronic permittivity was up to 40% off.", "The indices and the reflectance, at normal incidence, hold well below the gap and above the vibrations, and the polarisability is by Clausius and Mossotti's relation. A single permittivity is a mean over directions, and the single index and the reflectance follow from the mean electronic permittivity. The principal indices are listed lowest first, and the birefringence is their spread.", "Tensors have x along a and y in the plane of a and b, and a Born tensor is that of the atom at its site's listed position, with a row for each direction of the field. An element's sites are numbered in the structure's order.", "The listed frequencies are harmonic, at Γ and transverse, with each degenerate set given once. Stability away from Γ wasn't calculated.", "The remaining notes are on the crystal's structure and ground state.", "A real form can lie above another if it is made at high pressure or temperature. DFT can also misrank two forms, as r²SCAN puts rutile above anatase, and hcp Co above bcc.", "Tb is calculated as trivalent, with its 4f electrons held in the core, so their moment and levels are left out. Its PAW file is pslibrary's, regenerated with an added f projector that was set by agreement with VASP."], "caution": "Some of these results are doubtful; see the notes after them.", "structure": {"cell": {"a": 11.151, "b": 4.032, "c": 11.003}, "sites": [["Tb", "4c", 0.0126, 0.25, 0.1871], ["Tb", "4c", 0.1931, 0.25, 0.5023], ["Se", "4c", 0.1188, 0.25, 0.944], ["Se", "4c", 0.2738, 0.25, 0.1953], ["Se", "4c", 0.4547, 0.25, 0.8739]], "relaxed_in": "r²SCAN", "starting_structure": "a calculated one from the Materials Project"}, "values": {"static_permittivity": 18.2, "electronic_permittivity": 8.55, "ionic_permittivity": 9.68, "refractive_index": 2.92, "principal_refractive_indices": [2.876, 2.918, 2.978], "birefringence": 0.102, "reflectance_below_the_gap": 0.24, "electronic_polarisability_Å3_per_formula_unit": 21.1, "static_permittivity_tensor": [[18.0, 0, 0], [0, 17.6, 0], [0, 0, 19.2]], "electronic_permittivity_tensor": [[8.52, 0, 0], [0, 8.27, 0], [0, 0, 8.87]], "born_charges_e": [{"site": "Tb1", "mean": 3.99, "tensor": [[4.29, 0, 0.21], [0, 3.63, 0], [-0.4, 0, 4.05]]}, {"site": "Tb2", "mean": 3.87, "tensor": [[3.57, 0, 0.04], [0, 4.29, 0], [-0.22, 0, 3.74]]}, {"site": "Se1", "mean": -2.51, "tensor": [[-2.47, 0, -0.46], [0, -2.81, 0], [-0.49, 0, -2.25]]}, {"site": "Se2", "mean": -2.7, "tensor": [[-3.16, 0, -0.04], [0, -2.12, 0], [-0.03, 0, -2.83]]}, {"site": "Se3", "mean": -2.64, "tensor": [[-2.22, 0, 0.63], [0, -3.0, 0], [0.28, 0, -2.71]]}], "infrared_active_frequencies_cm-1": [52, 66, 83, 88, 98, 107, 111, 116, 121, 123, 135, 138, 143, 152, 152, 154, 157, 174, 184, 188, 196, 207], "permittivity_that_each_adds": [0.17, 0.01, 0.01, 0.04, 0.07, 0.59, 0.15, 1.07, 0.99, 0.04, 1.0, 0.02, 2.31, 0.44, 0.22, 2.0, 0.31, 0.01, 0.04, 0.18, 0.04, 0.0], "other_optical_frequencies_cm-1": [41, 54, 63, 63, 67, 67, 70, 73, 74, 79, 103, 106, 106, 111, 113, 116, 118, 124, 140, 147, 148, 148, 152, 153, 154, 154, 156, 160, 163, 169, 172, 178, 193, 203, 207], "highest_polar_longitudinal_frequency_cm-1": 211}, "ground_state": {"method": "r²SCAN", "program": "our DFT code", "energy_above_hull_meV_per_atom": 13, "magnetic_order_without_4f_moments": "none"}, "notes_on_the_results": {"notes": ["The least direct gap is only 0.64 eV in r²SCAN, whose gaps are usually too narrow, so the electronic permittivity and the figures that grow with it may be too large. In our tests r²SCAN's ε∞ was 7% above measurement in GaAs, but 29% in Cu₂O, whose band edge has d states.", "Of the 9.68 that the ions add to the mean permittivity, 2.31 comes from the vibration at 143 cm⁻¹ (kinetic energy 57% Se and 43% Tb), 2.00 from that at 154 cm⁻¹ (69% Se and 31% Tb) and 1.07 from that at 116 cm⁻¹ (73% Se and 27% Tb). The lowest vibration that adds 0.1 or more is at 52 cm⁻¹ (63% Tb and 37% Se), and adds 0.17. The polar vibrations' mean frequency, weighted by what each adds and taken over inverse squares, is 128 cm⁻¹.", "The lowest optical vibration's kinetic energy is 73% Tb and 27% Se, and the highest one's 95% Se.", "The structure's symmetry forbids piezoelectricity.", "The remaining notes are on the crystal's structure and ground state.", "The crystal lies 13 meV per atom above another structure of this formula, one built by analogy with a form of Y₂Se₃, in space group Fddd.", "At its size, the gap in r²SCAN is typically 20 to 40% too narrow, by our tests, and can be under half the real one."]}, "run_times": {"this_property": ["Our DFT code, r²SCAN DFPT Γ-point phonons, permittivity and Born charges with their ground state (20 atoms, 90 k-points, 432-point k-mesh for the field's response in a reduced basis): 36 min on 32 vCPUs (Intel Xeon)."]}}